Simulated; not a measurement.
{"step": "cyclo[CH2CH2CH2CH2CH2]* → cyclo[CH2CH2CH2CH2CH]* + H*", "face": "Ir(111)", "about": "Part of a network of reactions for the thermal atomic layer deposition of Ir on itself. The slab was cut from the crystal at rev-vdW-DF2's lattice (a = 3.859 Å), and is 11.1 Å thick, with its lowest 67% of atoms held. In rev-vdW-DF2's tests of this slab with Cl, CO and an adatom, a finer k-mesh than the energies' moved an energy of adsorption by up to 0.02 eV (1.0%), a wider cell (where the site was the same) by 0.05 eV (2.3%), and more held layers by 0.06 eV (2.9%), where the percentages are of those energies' mean size.", "method": "Plane-wave PAW DFT in our DFT code. rev-vdW-DF2 made the structures and vibrations, from starts that learned potentials proposed, and r²SCAN+rVV10, optB88-vdW and RPBE are single points on those structures. optB88-vdW is close kin to rev-vdW-DF2, so their agreement shows little, and RPBE has no dispersion, so it binds large fragments too weakly. A star marks what is adsorbed. Each fragment is alone in its cell on a clean face, where a film that grows is crowded and rough. Energies are electronic, with no zero-point energy unless they say so. The slab is Ir96, with its lowest 64 atoms held, in a cell of 1.03 nm² by 30 Å, with a dipole correction. Its k-mesh is 2×2 shifted for structures and 3×3 shifted for energies, which are extrapolated from a Gaussian smearing of 0.2 eV. Each energy had a search for lower electronic states. rev-vdW-DF2's also tested for a magnet, and the other methods have spin only where it found one. Wavenumbers are with the slab held still, so by the reduced mass the stretch of a bond to one of its atoms is too low, by up to about half where that atom is much the lighter. Reactants and products are each at their lowest found, and apart, from runs that aren't among those timed here. Free molecules and solids were relaxed in rev-vdW-DF2 too, in cells and meshes of their own, and each method has one cutoff for them and the slab. Atoms count as bonded within 1.22 times the sum of their covalent radii plus 0.1 Å, and hollows of different stacking aren't told apart.", "search": "The learned potential PET-MAD began 18 scans and 40 guesses with the bonds half made, and refined the lowest, which it also tried at 24 other places. Another learned potential climbed from 32 copies of the lowest tops. DFT tried 3 of the lowest paths, and a lower one may exist. Moves between sites and conformers are taken to be faster than the step. One calculator jumped between all these structures, which is the likely cause of any warning on its trajectory's energy.", "known_errors": ["Against 15 barriers of small molecules on Ru, Rh, Ir and NiAl, derived from measurements (three are those of functionals that match molecular beams, one of them RPBE), the mean absolute error was 0.41 eV (46% of the mean size) in rev-vdW-DF2, 0.50 (55%) in r²SCAN+rVV10, 0.35 (39%) in optB88-vdW and 0.16 (18%) in RPBE. On average rev-vdW-DF2 put the 7 from the gas 0.56 eV (77%) too low, the 5 splittings on the surface 0.29 eV (31%) too low and the 3 recombinations 0.28 eV (22%) too high. In rev-vdW-DF2, 29 differences between them of over 0.2 eV (0.87 on average) were 58% off, and 86% had the right sign. So rev-vdW-DF2 missed our pass mark (0.2 eV and 25%, with differences under 50% off and 85% right in sign). RPBE met it. Trends between faces are barely tested. No measured case had a halogen, a precursor or a large ligand, or was on Mo or a silicide.", "A random 162 steps were searched again on PET-MAD alone, about three times as hard and from another seed. In rev-vdW-DF2 its top was over 0.1 eV lower (about 14% of a typical barrier) in 24, and that much higher in 11. Only 10 of the lower ones were converged saddles that lead to the products, and those were at most 0.5 eV lower.", "As a test of the program alone, VASP made r²SCAN+rVV10 single points on the same structures for 1099 steps of smaller fragments without spin. Its barriers differed from our DFT code's by a mean 0.004 eV (0.6% of their mean size), and by at most 0.03."], "outcome": "The top is a saddle that was converged on DFT's forces, with a negative curvature along its mode. DFT relaxations from its two sides gave the structures before and after it. Those could stop at 0.05 eV/Å, so either may be a shelf and no true minimum.", "top_above_the_reactants_eV": {"rev-vdW-DF2": 0.61, "r²SCAN+rVV10": 0.56, "optB88-vdW": 0.69, "RPBE": 0.78, "range": "0.22 eV, 33% of their mean size (0.13 eV without RPBE)"}, "top_above_the_free_molecule_eV": {"rev-vdW-DF2": -0.02, "r²SCAN+rVV10": -0.25, "optB88-vdW": 0.0, "RPBE": 1.16, "range": "1.41 eV, 394% of their mean size (0.25 eV without RPBE)", "signs": "differ, but only by RPBE's"}, "reaction_energy_eV": {"rev-vdW-DF2": -0.14, "r²SCAN+rVV10": -0.26, "optB88-vdW": -0.07, "RPBE": 0.25, "range": "0.51 eV, 283% of their mean size (0.19 eV without RPBE)", "signs": "differ, but only by RPBE's"}, "rates": {"about": "By transition-state theory, at kT/h over the highest in free energy of the top and the two sides, with no tunnelling, diffusion or count of equivalent paths. Where two fragments meet, a constant is per site, and is to be multiplied by both coverages. The adsorbate's atoms vibrate harmonically on a rigid slab, with imaginary modes and those under 50 cm⁻¹ raised to that, which understates the entropy of what is loosely bound.", "°C": [200, 300, 400], "forward": {"rev-vdW-DF2_zero_point_change_to_the_top_eV": -0.09, "rev-vdW-DF2_prefactor_over_the_top_at_300_°C_per_s": "7.0e+12", "log10_rate_constant_per_s": {"rev-vdW-DF2": [7.2, 8.2, 9.0], "r²SCAN+rVV10": [7.7, 8.7, 9.4], "optB88-vdW": [6.3, 7.5, 8.4], "RPBE": [5.4, 6.8, 7.7], "range": [2.3, 1.9, 1.7], "range_without_RPBE": [1.4, 1.2, 1.0]}}, "backward": {"rev-vdW-DF2_zero_point_change_to_the_top_eV": 0.02, "rev-vdW-DF2_prefactor_over_the_top_at_300_°C_per_s": "6.2e+13", "log10_rate_constant_per_s": {"rev-vdW-DF2": [5.6, 7.1, 8.1], "r²SCAN+rVV10": [4.8, 6.4, 7.6], "optB88-vdW": [5.4, 7.0, 8.0], "RPBE": [7.9, 9.0, 9.8], "range": [3.1, 2.6, 2.2], "range_without_RPBE": [0.8, 0.7, 0.5]}}, "from_the_gas": {"about": "Of an ideal gas that is trapped at every collision, and then either leaves or takes this step, on 15 sites a nm².", "collisions_per_site_and_s_at_10_Pa": [9600.0, 8800.0, 8100.0], "log10_chance_per_collision": {"rev-vdW-DF2": [-2.3, -2.4, -2.4], "r²SCAN+rVV10": [-0.2, -0.6, -0.8], "optB88-vdW": [-2.5, -2.6, -2.6], "RPBE": [-14.8, -12.8, -11.3], "range": [14.6, 12.2, 10.5], "range_without_RPBE": [2.3, 2.0, 1.8]}}}, "in_rev-vdW-DF2": {"apart": {"cyclo[CH2CH2CH2CH2CH2]*": "no bond to the slab", "cyclo[CH2CH2CH2CH2CH]*": "C to 1 Ir", "H*": "H to 1 Ir"}, "along_the_path": {"before": {"eV_against_the_top_on_the_structures_mesh": -0.62, "parting_C4–H6_Å": 1.14, "bonded": "no bond to the slab"}, "top": {"eV_against_the_top_on_the_structures_mesh": 0.0, "parting_C4–H6_Å": 1.57, "bonded": "C to 1 Ir; H to 1 Ir"}, "after": {"eV_against_the_top_on_the_structures_mesh": -0.47, "parting_C4–H6_Å": 2.48, "bonded": "C to 1 Ir; H to 3 Ir"}}, "at_the_top": {"bonds_to_the_slab_Å": {"C4–Ir(s)": [2.35], "H6–Ir(s)": [1.63]}, "own_bonds_Å": {"C1–C4": 1.52, "C4–C7": 1.53, "C7–C10": 1.54, "C1–C13": 1.54, "C10–C13": 1.55}, "bader_charge_e": 0.1, "bader_charges_e": {"C1": 0.03, "C4": -0.1, "C7": 0.03, "C10": 0.02, "C13": 0.02}, "work_function_eV": {"clean": 5.75, "with_it": 4.86}, "d_band_centre_of_the_bonded_atoms_when_clean_eV": -2.13, "largest_move_of_a_slab_atom_Å": 0.16, "wavenumbers_cm-1": "804i 39 49 70 97 118 160 242 383 407 604 637 761 784 868 871 877 906 979 1003 1031 1039 1126 1136 1166 1171 1230 1254 1255 1290 1292 1398 1414 1424 1443 2046 2856 2883 2901 2912 2922 2948 2989 3004 3011", "structure_Å": "C1 0.00 0.00 3.18; H2 -0.61 0.16 4.09; H3 -0.53 -0.75 2.57; C4 0.16 1.35 2.50; H5 -0.76 1.94 2.42; H6 1.26 0.91 1.46; C7 1.27 2.03 3.30; H8 1.74 2.87 2.78; H9 0.80 2.44 4.21; C10 2.25 0.89 3.66; H11 3.09 0.88 2.95; H12 2.69 1.04 4.66; C13 1.43 -0.42 3.55; H14 1.46 -1.02 4.48; H15 1.85 -1.07 2.76; Ir(s) 0.34 1.26 0.16"}}, "notes": ["In RPBE the reactant lies above the free molecule at this structure, so that method's rates here mean little.", "No barrier was sought between the gas and its adsorbed state."], "run_times": ["a search for a fragment's poses with the learned potential PET-MAD (111 atoms): 1,090 s on 16 vCPUs (AMD EPYC).", "a search for a step's saddles with the learned potential PET-MAD (111 atoms): 822 s on 16 vCPUs (AMD EPYC).", "rev-vdW-DF2 search for a saddle and its ends in our DFT code, with the learned potential PET-MAD choosing the steps (111 atoms): 1,703 s on 16 vCPUs (AMD EPYC).", "rev-vdW-DF2 relaxation of a slab in our DFT code (96 atoms): 58 s on 16 vCPUs (AMD EPYC).", "rev-vdW-DF2 single point on a slab in our DFT code, with a search for lower electronic states, 3 runs (96 to 111 atoms): 37 to 683 s each on 16 vCPUs (AMD EPYC).", "r²SCAN+rVV10 single point on a slab in our DFT code, with a search for lower electronic states, 2 runs (96 to 111 atoms): 276 to 400 s each on 16 vCPUs (AMD EPYC).", "optB88-vdW single point on a slab in our DFT code, with a search for lower electronic states, 2 runs (96 to 111 atoms): 70 to 97 s each on 16 vCPUs (AMD EPYC).", "RPBE single point on a slab in our DFT code, with a search for lower electronic states, 2 runs (96 to 111 atoms): 52 to 96 s each on 16 vCPUs (AMD EPYC).", "searches for saddles and their ends with a learned potential, and not DFT (111 atoms): 14 s on one shared H100.", "rev-vdW-DF2 force constants of an adsorbate by finite differences in our DFT code, 3 runs (111 atoms): 870 to 1,002 s each on 16 vCPUs (AMD EPYC)."]}